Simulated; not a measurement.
{"formula": "Li2Ti3O7", "space_group": "P2_1/m", "property": "Seebeck coefficient against doping and temperature", "of": {"carriers": "holes"}, "method": {"name": "Boltzmann equation at a constant relaxation time, on r²SCAN's bands with spin–orbit coupling", "program": "The DFT code and BoltzTraP2 26.3.1", "known_error": "In our only tests with gaps over 1 eV in r²SCAN, on three oxides and TiCoSb, whose gaps reach 2.2 eV, it fell short of all 14 measured coefficients, typically by a third. Our checks add no k-points between the lines that a note describes, so a value can occasionally be off by several times what they show, above all where many bands cross near an edge, as in a supercell."}, "notes": ["Each mass is that of one parabolic band with as many holes and the same conductivity or Seebeck coefficient.", "The values without an axis are for grains of all orientations side by side. In so low a symmetry the axes are the conductivity's principal ones, which are found anew at each doping and temperature.", "While one sign of carrier conducts, the coefficient depends on how the relaxation time changes with energy, and not on its length. The second set of values has scattering in proportion to the density of states, which in doped crystals missed measurements by more, nearly always falling short, and sometimes had the wrong sign.", "Doping only moves the Fermi level in the static crystal's bands, which is crude at 10²¹ per cm³. Phonon drag and polarons are left out, and whether the crystal can be so doped or so heated isn't calculated.", "The remaining notes are on the crystal's structure and ground state.", "In a wide-gap oxide of Ti, V, Nb, Ta, Mo or W, the gap in r²SCAN is typically 0 to 15% below the measured edge of absorption, by our tests."], "caution": "Some of these results are doubtful; see the notes after them.", "values": {"net_doping_per_cm3": [1e+18, 1e+19, 1e+20, 1e+21], "seebeck_coefficient_microvolt_per_K": {"300 K": [771, 573, 375, 182], "600 K": [833, 635, 436, 239], "900 K": [873, 675, 477, 279]}, "seebeck_coefficient_with_scattering_by_density_of_states_microvolt_per_K": {"300 K": [710, 512, 316, 138], "600 K": [827, 628, 431, 241], "900 K": [883, 684, 486, 292]}, "seebeck_coefficient_by_axis_microvolt_per_K": {"best conducting": {"300 K": [784, 585, 388, 197], "600 K": [851, 652, 454, 257], "900 K": [888, 689, 491, 293]}, "second": {"300 K": [741, 543, 346, 163], "600 K": [818, 619, 421, 224], "900 K": [867, 669, 471, 274]}, "third": {"300 K": [784, 585, 386, 174], "600 K": [806, 608, 408, 206], "900 K": [836, 638, 439, 241]}}, "conductivity_over_relaxation_time_1e18_per_ohm_m_s": {"300 K": [0.0039, 0.039, 0.38, 3.4], "600 K": [0.0024, 0.024, 0.24, 2.2], "900 K": [0.0019, 0.019, 0.19, 1.8]}, "conductivity_over_relaxation_time_by_axis_1e18_per_ohm_m_s": {"best conducting": {"300 K": [0.0055, 0.055, 0.54, 4.9], "600 K": [0.0039, 0.039, 0.39, 3.7], "900 K": [0.0034, 0.034, 0.34, 3.3]}, "second": {"300 K": [0.0034, 0.034, 0.33, 2.8], "600 K": [0.0018, 0.018, 0.17, 1.6], "900 K": [0.0013, 0.013, 0.13, 1.3]}, "third": {"300 K": [0.0027, 0.027, 0.26, 2.4], "600 K": [0.0016, 0.015, 0.15, 1.4], "900 K": [0.0011, 0.011, 0.11, 0.98]}}, "fermi_level_below_the_valence_band_top_eV": {"300 K": [-0.17, -0.12, -0.05, 0.01], "600 K": [-0.41, -0.29, -0.17, -0.04], "900 K": [-0.65, -0.47, -0.29, -0.11]}, "conductivity_mass_in_electron_masses": {"300 K": [7.3, 7.3, 7.4, 8.3], "600 K": [12, 12, 12, 13], "900 K": [15, 15, 15, 15]}, "seebeck_mass_in_electron_masses": {"300 K": [8.6, 8.6, 8.6, 8.2], "600 K": [6.9, 6.9, 6.9, 6.7], "900 K": [6.3, 6.3, 6.3, 6.2]}, "highest_power_factor_over_relaxation_time_1e10_W_per_m_K2_s": {"300 K": 11, "600 K": 13, "900 K": 14}, "doping_at_that_power_factor_per_cm3": {"300 K": 1e+21, "600 K": 1e+21, "900 K": 1e+21}, "seebeck_coefficient_at_that_power_factor_microvolt_per_K": {"300 K": 185, "600 K": 239, "900 K": 279}, "gap_of_these_bands_eV": 3.54}, "structure": {"cell": {"a": 7.535, "b": 3.727, "c": 9.363, "beta": 97.35}, "sites": [["Li", "2e", 0.0741, 0.25, 0.0939], ["Li", "2e", 0.9004, 0.25, 0.6751], ["Ti", "2e", 0.2345, 0.25, 0.8416], ["Ti", "2e", 0.3348, 0.25, 0.5322], ["Ti", "2e", 0.4473, 0.25, 0.2211], ["O", "2e", 0.0093, 0.25, 0.8756], ["O", "2e", 0.1465, 0.25, 0.6291], ["O", "2e", 0.2432, 0.25, 0.3366], ["O", "2e", 0.3207, 0.25, 0.051], ["O", "2e", 0.4929, 0.25, 0.7425], ["O", "2e", 0.5944, 0.25, 0.4513], ["O", "2e", 0.6957, 0.25, 0.1641]], "relaxed_in": "r²SCAN", "starting_structure": "a calculated one from the Materials Project"}, "ground_state": {"method": "r²SCAN", "program": "dft", "energy_above_hull_meV_per_atom": 20, "magnetic_order": "none"}, "notes_on_the_results": {"notes": ["The holes are so heavy that they may hop rather than move in bands, which the calculation assumes.", "The bands have a gap of 3.54 eV, against a gap of 3.55 eV without spin–orbit coupling.", "Within 0.3 eV of their top, the valence bands have maxima at a point near k = (0.5, 0.42, −0.5) (2 valleys), at the zone-boundary point k = (0.5, 0.5, −0.5) (one valley, 0.03 eV lower), at Γ (one valley, 0.03 eV lower) and at a point near k = (0.25, 0.26, 0.46) (4 valleys, 0.19 eV lower). Here k is in the reciprocal axes of the conventional cell. Valleys with a barrier of under 15 meV between them count as one. Where two bands cross, the interpolation can make the crossing look like a valley.", "The sums count the calculated bands' states within 1.2 eV of the band edges, with BoltzTraP2's limit on the Fermi function's argument (fd._FD_XMAX) set to 60. For the second set, our script finds the mean squared velocity at each energy in bins of 0.005 meV, on up to eight randomly shifted k-meshes.", "BoltzTraP2 interpolated the bands from 747 k-points that symmetry leaves distinct, and misses further points near the edges by about 1 meV. The crystal's lattice planes lie up to 9.3 Å apart, so each k-point near a band edge was put on a line of 16 across the zone, at right angles to those planes. As a check, the sums were repeated with lines of half as many, and with a Fourier series that is smoother from one line to the next, each time with other random shifts. That changes the given tables of Seebeck coefficients and conductivities by 3% or less, with a coefficient's size taken as at least 86 μV/K and at most 500.", "The highest power factor is sought among the dopings of 10¹⁷ to 10²¹ per cm³ that give the coefficient the carriers' own sign, and leave the Fermi level within 0.5 eV of the gap. At 600 and 900 K it is still rising at one of those limits.", "The remaining notes are on the crystal's structure and ground state.", "Learned potentials relaxed some other structures of this formula and put them higher, and DFT didn't calculate them, so one may still be lower."]}, "run_times": {"this_property": ["r²SCAN+SOC single point with band energies, 2 runs (24 atoms, 36 k-points): 33 s (bands at 44 k-points) and 35 s (bands at 123 k-points) on 16 vCPUs.", "r²SCAN+SOC single point with band energies, 3 runs (24 atoms, 36 k-points): from 55 s (bands at 207 k-points) to 2.2 min (bands at 208 k-points) on 16 vCPUs, summing to 4.3 min.", "BoltzTraP2, band interpolation and Boltzmann transport, 3 runs (24 atoms, 26 bands): from 36 s (383 irreducible k-points) to 43 s (747 irreducible k-points) on 4 vCPUs (AMD EPYC), summing to 2.0 min.", "BoltzTraP2, band interpolation and search for valleys (24 atoms, 26 bands, 131 irreducible k-points): 2 s on 4 vCPUs (AMD EPYC).", "Together these used 94 vCPU-minutes."]}}